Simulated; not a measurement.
{"film": "amorphous In–Ga oxide (In:Ga = 3:1)", "defect": "one added H", "series": "Added H atoms in amorphous In–Ga oxide (In:Ga = 3:1), from site to site", "method": "Plane-wave PAW DFT in our DFT code, at the one k-point (¼, ¼, ¼) and at the film's own fixed lattice. r²SCAN found the structures, with the middle of a smooth cutoff at 330 eV in the searches and then at 540 eV. HSE06, DD-PBE0 and HISS are single points at those structures, at 510 eV. DD-PBE0 has 1/ε∞ = 0.255 of exact exchange, by the film's calculated ε∞, and HISS is a double range-separated hybrid. An even number of electrons was relaxed without spin, and then tested for a lower magnetic state in r²SCAN, but in the hybrids only at saddles with a narrow gap. \"HSE06, relaxed\" is no single point, but has each structure converged again in HSE06. At each charge DFT relaxed starting structures about the site, and for a full shell that stayed there a learned potential proposed more. The lowest form at the site was taken, which needn't be the lowest in the cell. Where hops were searched, it then settled, step by step, into any lower minimum that it reaches with its electrons kept, either over less than 0.2 eV or, if that minimum is no hop away, by a way no higher than its lowest hop. Values are for the settled form unless they say otherwise. H was searched throughout one sphere, of radius 3.5 Å about an O, so its forms lie at different places. At +1 it's a hydroxyl. At −1 it was searched as H⁻ on metal, and separately as a hydroxyl beside two electrons that metals trap within 4.2 Å of the H, and a level takes the lower of those in each method unless it says otherwise. That second search mostly began by drawing two metals together as the O between them made way. It had no learned potential, hops or settling, so how fast its form arises is unknown, and charge 0 wasn't started from it. A hop moves an O or H by over 1.5 Å to another site, or changes what an H is bonded to. It keeps any trapped electrons at every minimum and saddle on its way, and in r²SCAN has a barrier back of at least 0.15 eV. Its barrier is r²SCAN's highest saddle over the start, with no zero-point energy or correction for images. Where it has several, those within 0.1 eV of that one were tested too, and some lower ones, as where its prefactor is large. Its rate adds the waiting time over any of them that lengthens the wait by a quarter or more in some method. An untested one may still be the slowest. A rate is along that one way, and counts no time in any minimum but the start. A hop's end may fall further. A single hop may be undone, so these aren't the activation energies of diffusion. Climbing-image nudged elastic bands (NEBs) ran towards the likeliest neighbouring minima. A saddle was sought at each hump, and any that converged was relaxed down both sides, until saddles, or NEBs with no hump, joined the two ends, or a few rounds had run. The lowest hops found are given, with each sort of end in turn. Rates are from harmonic transition-state theory with quantum modes and no thermal expansion, times Skodje and Truhlar's tunnelling factor for a parabolic barrier. A prefactor is one saddle's rate divided by exp(−barrier/kT), so it includes the zero-point energy, which the barrier leaves out. Every method's rate has r²SCAN's prefactor, in which any other mode within 15 cm⁻¹ of zero counts as 15. The modes are the whole cell's, at the lower cutoff. Structures and charges are r²SCAN's. In, Ga and Zn count as bonded to O within 2.65, 2.35 and 2.5 Å, and to H within 2.45, 2.2 and 2.25. A bond to O is broken or made if it passes that by 0.15 Å on both sides. Coordinates are in Å from the O, the vacant site, the H or the middle of two H.", "film's_making": "The film is modelled by 8 cubic, periodic and stoichiometric cells of 180 atoms, with no surface and no hydrogen of their own. A learned potential cooled each from a melt, at 10 K/ps from 1,900 to 700 K, at no pressure. r²SCAN relaxed the cells to zero pressure, though a cube keeps a shear stress of about 1 GPa, and aged them: it put a vacancy (neutral, and +2) or a proton at each O, or a hydride beside each metal atom, relaxed, undid that and relaxed again, and kept any form that was over 0.04 eV lower with no O–O or metal–metal bond. A wider search can still find lower ones. A sputtered or ALD film isn't made so, and its structure may differ.", "known_errors": "At 34 sites r²SCAN's search was repeated with twice the effort and another seed. Of their 50 lowest barriers, 37 stayed within 0.05 eV. The rest moved by a median of 24%, and three several-fold, mostly as the defect began in another form. At the full cutoff and with opposite finite differences, 12 hops' r²SCAN prefactors moved by 0.08 of a decade (root mean square; 20%), but the harmonic approximation itself wasn't tested. Converged again in cells eight times as large, in r²SCAN at the lower cutoff, 61 barriers moved by 0.10 eV (root mean square; 12% of their mean), and most where the defect rearranges the film widely. Nine more had saddles whose filled level lay over r²SCAN's conduction edge or within 0.3 eV of it, and at least four of those ionised. Even with their electrons kept at the defect, the nine fell by 25% on average (17% in HSE06 at those structures), and two by over 75%. At the same structures, 31 r²SCAN barriers differed in VASP by 0.05 eV (root mean square; 6%). Against the RPA at the same structures, 36 barriers of defects with H were on average 12% lower in r²SCAN, and 7 to 8% in HSE06 and DD-PBE0, while HISS's scattered by 12%. For 24 of bare vacancies, the root mean square difference was 5% in HSE06 and DD-PBE0, 10% in r²SCAN and 14% in HISS. ", "lab_check": "We found no measurement of single hops in a film, or of H⁻'s, so only H⁺'s long-range diffusion was tested. For H⁺ in crystalline In₂O₃, HSE06's diffusivity at 450 °C was 6 times the measured one, within our bar of 30 times, but its activation energy was 44% (0.21 eV) too high, which misses our bar of 25%. In amorphous InGaZnO₄, HSE06's diffusivity (a geometric mean of eight cells) was off from four measured ones by a factor of 12 (from the logarithms' root mean square), within the bar of 30, being about 12 times too low at 100 °C and 19 times too high at 400. Its activation energy was 54% (0.44 eV) over the slope through those four, which misses the bar of 25%, and the other methods' were 46 to 68% over. The search was widened after the first comparison, in which HSE06 had a factor of 14 and 61%. The four are from one study, by way of a later paper's figure, of films rich in H whose ratio we took to be 1:1:1, and don't lie on one line: deuterium's slope up to 200 °C is 0.89 eV, and H's from 300 °C is 1.29. In crystalline ZnO, where we set no bar as measured slopes disagree, HSE06's diffusivity at 300 °C was about 85 times two measured ones, which traps may lower. Models of films' anneals and transistors' drift that were built on like calculations have missed their tests against measurements.", "cell": {"atoms": "In54 Ga18 O108", "side_Å": 13.28, "film's_density_g/cm³": 6.51}, "site": "cell 6, site 169, an O that was chosen at random, apart from its cell's others", "charges": [{"charge": "+1", "start": {"hydrogen_is": "a hydroxyl", "hydrogen": [{"nearest_O_Å": 0.981, "next_O_Å": 1.97, "between_those_O_Å": 2.89, "nearest_O's_metals": "In at 2.29 Å (6 O), In at 2.40 Å (6 O), In at 2.44 Å (6 O)", "Bader_charge_e": 0.59}]}, "search": "22 relaxations at neighbouring places, 20 NEBs and 21 saddles", "hops": [{"hop": "the proton moves to another O", "saddles_on_the_way": 1, "H_moves_Å": [1.63], "film's_change": {"furthest_move": "O by 0.76 Å", "move_over_0.5_Å": "2 O and 1 In", "bonds_broken": "2 In–O", "bonds_made": "1 In–O and 1 Ga–O"}, "saddle": {"its_unstable_mode_moves_most": "H", "hydrogen": [{"nearest_O_Å": 1.207, "next_O_Å": 1.27, "between_those_O_Å": 2.46, "nearest_O's_metals": "In at 2.19 Å (6 O), In at 2.20 Å (5 O), In at 2.22 Å (5 O)", "Bader_charge_e": 0.61}], "atoms_within_3.5_Å_of_the_moving_H_xyz": "H 0.00 0.00 0.00; O -0.54 0.65 -0.86; O 0.65 -0.87 0.66; In 1.04 -0.18 -2.18; In -0.65 -2.62 -0.32; In 0.51 0.15 2.67; O -1.59 0.33 2.33; O 1.18 1.93 1.79; O -0.51 -1.70 -2.30; In -2.40 -0.16 -1.68; O 1.82 1.73 -1.56; O -2.63 -1.45 -0.01; In -0.08 2.77 -1.25; In 2.86 -1.32 0.55; Ga 2.39 2.20 0.25; O 2.71 -1.24 -1.53", "imaginary_wavenumber_cm⁻¹": 1025}, "end": {"hydrogen_is": "a hydroxyl", "hydrogen": [{"nearest_O_Å": 0.977, "next_O_Å": 2.32, "between_those_O_Å": 3.26, "nearest_O's_metals": "In at 2.16 Å (6 O), In at 2.24 Å (5 O), In at 2.40 Å (6 O)", "Bader_charge_e": 0.59}]}, "end_over_the_start_eV": {"r²SCAN": 0.13, "HSE06": 0.11, "DD-PBE0": 0.11, "HISS": 0.13, "HSE06, relaxed": 0.11}, "barrier_eV": {"r²SCAN": 0.45, "HSE06": 0.55, "DD-PBE0": 0.56, "HISS": 0.74, "HSE06, relaxed": 0.54}, "barrier's_range_across_methods": {"eV": 0.29, "percent_of_their_mean": 51}, "zero-point_change_eV": -0.16, "rates": {"100 °C": {"prefactor_THz": 1400.0, "log10_of_the_rate_per_second": {"r²SCAN": 9.0, "HSE06": 7.7, "DD-PBE0": 7.6, "HISS": 5.1, "HSE06, relaxed": 7.9}, "range_in_decades": 3.9, "H's_rate_over_D's": 5.2}, "250 °C": {"prefactor_THz": 300.0, "log10_of_the_rate_per_second": {"r²SCAN": 10.1, "HSE06": 9.2, "DD-PBE0": 9.1, "HISS": 7.3, "HSE06, relaxed": 9.3}, "range_in_decades": 2.8, "H's_rate_over_D's": 3.1}, "400 °C": {"prefactor_THz": 140.0, "log10_of_the_rate_per_second": {"r²SCAN": 10.8, "HSE06": 10.1, "DD-PBE0": 10.0, "HISS": 8.6, "HSE06, relaxed": 10.1}, "range_in_decades": 2.2, "H's_rate_over_D's": 2.5}}}, {"hop": "the proton moves to another O", "saddles_on_the_way": 1, "H_moves_Å": [1.15], "film's_change": {"furthest_move": "O by 0.60 Å", "move_over_0.5_Å": "1 O", "bonds_broken": "2 In–O", "bonds_made": "1 In–O"}, "saddle": {"its_unstable_mode_moves_most": "H", "hydrogen": [{"nearest_O_Å": 1.189, "next_O_Å": 1.31, "between_those_O_Å": 2.47, "nearest_O's_metals": "In at 2.17 Å (5 O), In at 2.25 Å (6 O), In at 2.30 Å (5 O)", "Bader_charge_e": 0.6}], "atoms_within_3.5_Å_of_the_moving_H_xyz": "H 0.00 0.00 0.00; O -0.76 0.47 0.78; O 1.05 -0.62 -0.49; In 1.23 0.48 1.84; O -2.16 -1.16 -1.16; In -0.16 -2.34 -1.41; In -2.57 -0.93 0.98; O 1.73 2.21 0.83; In -1.60 2.46 0.63; O -0.30 -3.16 0.54; O -0.33 1.30 -2.94; O 1.38 -1.43 2.62; In 1.46 0.13 -3.08; Ga 1.24 -2.88 1.50", "imaginary_wavenumber_cm⁻¹": 1087}, "end": {"hydrogen_is": "a hydroxyl", "hydrogen": [{"nearest_O_Å": 0.976, "next_O_Å": 2.15, "between_those_O_Å": 2.78, "nearest_O's_metals": "In at 2.19 Å (5 O), In at 2.31 Å (5 O), In at 2.34 Å (6 O)", "Bader_charge_e": 0.6}]}, "end_over_the_start_eV": {"r²SCAN": 0.18, "HSE06": 0.2, "DD-PBE0": 0.2, "HISS": 0.22, "HSE06, relaxed": 0.2}, "barrier_eV": {"r²SCAN": 0.49, "HSE06": 0.56, "DD-PBE0": 0.57, "HISS": 0.68, "HSE06, relaxed": 0.57}, "barrier's_range_across_methods": {"eV": 0.19, "percent_of_their_mean": 33}, "zero-point_change_eV": -0.14, "rates": {"100 °C": {"prefactor_THz": 2900.0, "log10_of_the_rate_per_second": {"r²SCAN": 8.9, "HSE06": 7.9, "DD-PBE0": 7.8, "HISS": 6.3, "HSE06, relaxed": 7.8}, "range_in_decades": 2.6, "H's_rate_over_D's": 5.3}, "250 °C": {"prefactor_THz": 680.0, "log10_of_the_rate_per_second": {"r²SCAN": 10.1, "HSE06": 9.4, "DD-PBE0": 9.4, "HISS": 8.3, "HSE06, relaxed": 9.4}, "range_in_decades": 1.8, "H's_rate_over_D's": 3.2}, "400 °C": {"prefactor_THz": 330.0, "log10_of_the_rate_per_second": {"r²SCAN": 10.9, "HSE06": 10.3, "DD-PBE0": 10.3, "HISS": 9.4, "HSE06, relaxed": 10.3}, "range_in_decades": 1.4, "H's_rate_over_D's": 2.5}}}, {"hop": "the proton moves to another O", "saddles_on_the_way": 2, "at_the_highest": "H turns on its O", "H_moves_Å": [3.47], "film's_change": {"furthest_move": "Ga by 0.74 Å", "move_over_0.5_Å": "1 Ga, 1 O and 1 In", "bonds_broken": "3 In–O and 1 Ga–O", "bonds_made": "1 In–O and 2 Ga–O"}, "saddle": {"its_unstable_mode_moves_most": "H", "hydrogen": [{"nearest_O_Å": 0.976, "next_O_Å": 2.14, "between_those_O_Å": 3.02, "nearest_O's_metals": "In at 2.15 Å (5 O), In at 2.18 Å (5 O)", "Bader_charge_e": 0.57}], "atoms_within_3.5_Å_of_the_moving_H_xyz": "H 0.00 0.00 0.00; O 0.12 0.56 -0.79; O -0.76 -1.79 0.88; O 1.94 -0.10 0.97; Ga 1.17 1.62 1.07; In -0.60 -1.15 -1.89; O -0.27 1.09 2.32; In -1.59 1.91 -0.93; O 1.18 -2.13 -1.23; In 1.37 -2.20 0.86; O -2.34 0.12 -1.68; O 0.07 2.91 0.24; In -1.12 -0.79 2.74; O 2.59 2.18 -0.23", "imaginary_wavenumber_cm⁻¹": 173}, "end": {"hydrogen_is": "a hydroxyl", "hydrogen": [{"nearest_O_Å": 0.979, "next_O_Å": 1.8, "between_those_O_Å": 2.75, "nearest_O's_metals": "In at 2.18 Å (5 O), In at 2.33 Å (7 O), In at 2.35 Å (5 O)", "Bader_charge_e": 0.59}]}, "end_over_the_start_eV": {"r²SCAN": 0.22, "HSE06": 0.21, "DD-PBE0": 0.22, "HISS": 0.28, "HSE06, relaxed": 0.21}, "barrier_eV": {"r²SCAN": 0.76, "HSE06": 0.74, "DD-PBE0": 0.75, "HISS": 0.82, "HSE06, relaxed": 0.74}, "barrier's_range_across_methods": {"eV": 0.08, "percent_of_their_mean": 11}, "zero-point_change_eV": -0.01, "rates": {"100 °C": {"prefactor_THz": 1.9, "log10_of_the_rate_per_second": {"r²SCAN": 2.1, "HSE06": 2.2, "DD-PBE0": 2.2, "HISS": 1.2, "HSE06, relaxed": 2.3}, "range_in_decades": 1.1, "H's_rate_over_D's": 1.0}, "250 °C": {"prefactor_THz": 1.9, "log10_of_the_rate_per_second": {"r²SCAN": 5.0, "HSE06": 5.1, "DD-PBE0": 5.1, "HISS": 4.3, "HSE06, relaxed": 5.1}, "range_in_decades": 0.8, "H's_rate_over_D's": 1.0}, "400 °C": {"prefactor_THz": 1.8, "log10_of_the_rate_per_second": {"r²SCAN": 6.6, "HSE06": 6.7, "DD-PBE0": 6.7, "HISS": 6.1, "HSE06, relaxed": 6.7}, "range_in_decades": 0.6, "H's_rate_over_D's": 1.0}}}]}, {"charge": "−1", "start": {"hydrogen_is": "H on metal", "hydrogen": [{"nearest_O_Å": 2.441, "its_metals": "In at 1.84 Å (5 O), In at 2.06 Å (5 O)", "Bader_charge_e": -0.44}]}, "search": "22 relaxations at neighbouring places, 13 NEBs and 18 saddles", "ionising": "It can give electrons to the conduction band, as it becomes a hydroxyl. In r²SCAN the lowest such way found has its top 0.71 eV over the start. That is only an upper bound, and has no rate, since the band lies well over its true edge at this k-point. That way is lower than any hop that was found at this charge, so in r²SCAN it would probably ionise first.", "hops": [{"hop": "H moves among the metals", "saddles_on_the_way": 2, "H_moves_Å": [4.29], "film's_change": {"furthest_move": "O by 1.65 Å", "move_over_0.5_Å": "9 O and 2 In", "bonds_broken": "6 In–O", "bonds_made": "5 In–O"}, "saddle": {"its_unstable_mode_moves_most": "H", "hydrogen": [{"nearest_O_Å": 2.31, "its_metals": "In at 1.89 Å (5 O), In at 2.14 Å (5 O), In at 2.40 Å (4 O)", "Bader_charge_e": -0.45}], "atoms_within_3.5_Å_of_the_moving_H_xyz": "H 0.00 0.00 0.00; In -1.75 0.58 0.45; In 0.69 -0.89 -1.82; O 0.81 -2.16 -0.05; In 1.55 1.71 0.65; O -0.38 2.33 0.75; O -1.69 0.52 -1.78; O 2.07 0.82 -1.21; Ga 2.13 -1.49 1.03; O -2.42 -1.46 0.36; O 2.10 0.12 1.94; O -1.26 0.69 2.67; In -1.16 -3.15 -0.08; O -0.99 -2.37 -2.24", "imaginary_wavenumber_cm⁻¹": 107}, "end": {"hydrogen_is": "H on metal", "hydrogen": [{"nearest_O_Å": 2.357, "its_metals": "In at 1.84 Å (4 O), In at 1.96 Å (5 O)", "Bader_charge_e": -0.42}]}, "end_over_the_start_eV": {"r²SCAN": 0.47, "HSE06": 0.53, "DD-PBE0": 0.53, "HISS": 0.61, "HSE06, relaxed": 0.57}, "barrier_eV": {"r²SCAN": 0.72, "HSE06": 0.73, "DD-PBE0": 0.74, "HISS": 0.84, "HSE06, relaxed": 0.76}, "barrier's_range_across_methods": {"eV": 0.12, "percent_of_their_mean": 15}, "zero-point_change_eV": -0.01, "other_saddles_that_slow_it": [{"over_r²SCAN's_highest_eV": {"r²SCAN": -0.03, "HSE06": -0.01, "DD-PBE0": -0.01, "HISS": 0.0}, "imaginary_wavenumber_cm⁻¹": 46, "zero-point_change_eV": -0.01, "prefactor_THz": {"100 °C": 7.8, "250 °C": 7.6, "400 °C": 7.5}}], "rates": {"100 °C": {"prefactor_THz": 4.3, "log10_of_the_rate_per_second": {"r²SCAN": 2.8, "HSE06": 2.5, "DD-PBE0": 2.5, "HISS": 1.2, "HSE06, relaxed": 2.2}, "range_in_decades": 1.7, "H's_rate_over_D's": 1.0}, "250 °C": {"prefactor_THz": 4.1, "log10_of_the_rate_per_second": {"r²SCAN": 5.6, "HSE06": 5.4, "DD-PBE0": 5.3, "HISS": 4.4, "HSE06, relaxed": 5.1}, "range_in_decades": 1.2, "H's_rate_over_D's": 1.0}, "400 °C": {"prefactor_THz": 4.0, "log10_of_the_rate_per_second": {"r²SCAN": 7.1, "HSE06": 6.9, "DD-PBE0": 6.9, "HISS": 6.2, "HSE06, relaxed": 6.7}, "range_in_decades": 0.9, "H's_rate_over_D's": 1.0}}, "notes": ["Its rates, and H's over D's (in r²SCAN), count the other saddle given too, while the barrier and the prefactor beside them are those of r²SCAN's highest alone. A height over it is from single points at both saddles, as the search left them, with spin tested only at a narrow gap. Relaxed HSE06 takes HSE06's."]}, {"hop": "H moves among the metals", "saddles_on_the_way": 1, "H_moves_Å": [2.28], "film's_change": {"furthest_move": "O by 1.62 Å", "move_over_0.5_Å": "4 O and 1 In", "bonds_broken": "4 In–O", "bonds_made": "5 In–O"}, "saddle": {"its_unstable_mode_moves_most": "O", "hydrogen": [{"nearest_O_Å": 2.499, "its_metals": "In at 1.74 Å (4 O)", "Bader_charge_e": -0.37}], "moving_O's_metals": "In at 2.08 Å (5 O), In at 2.15 Å (5 O), In at 2.17 Å (4 O)", "atoms_within_3.5_Å_of_the_moving_O_xyz": "O 0.00 0.00 0.00; In -0.48 -1.79 -0.95; In 0.32 0.10 2.12; In 0.68 1.14 -1.72; H 2.02 1.73 -0.76; O 0.37 -0.80 -2.70; O -0.10 -1.97 2.14; O -2.26 -1.85 0.13; O 1.89 1.50 2.00; O -1.58 0.90 2.60; In -2.99 -0.15 1.06; O 1.28 -2.90 -0.62; O -0.99 2.52 -1.92; O -0.61 3.15 0.99; In 3.10 -1.49 -0.35", "imaginary_wavenumber_cm⁻¹": 60}, "end": {"hydrogen_is": "H on metal", "hydrogen": [{"nearest_O_Å": 2.442, "its_metals": "In at 1.76 Å (6 O)", "Bader_charge_e": -0.38}]}, "end_over_the_start_eV": {"r²SCAN": 0.52, "HSE06": 0.55, "DD-PBE0": 0.54, "HISS": 0.57, "HSE06, relaxed": 0.58}, "barrier_eV": {"r²SCAN": 0.8, "HSE06": 0.75, "DD-PBE0": 0.75, "HISS": 0.67, "HSE06, relaxed": 0.76}, "barrier's_range_across_methods": {"eV": 0.13, "percent_of_their_mean": 17}, "zero-point_change_eV": 0.02, "rates": {"100 °C": {"prefactor_THz": 1.7, "log10_of_the_rate_per_second": {"r²SCAN": 1.4, "HSE06": 2.0, "DD-PBE0": 2.2, "HISS": 3.1, "HSE06, relaxed": 2.0}, "range_in_decades": 1.8, "H's_rate_over_D's": 1.0}, "250 °C": {"prefactor_THz": 2.0, "log10_of_the_rate_per_second": {"r²SCAN": 4.5, "HSE06": 5.0, "DD-PBE0": 5.1, "HISS": 5.8, "HSE06, relaxed": 5.0}, "range_in_decades": 1.2, "H's_rate_over_D's": 1.0}, "400 °C": {"prefactor_THz": 2.1, "log10_of_the_rate_per_second": {"r²SCAN": 6.3, "HSE06": 6.7, "DD-PBE0": 6.7, "HISS": 7.3, "HSE06, relaxed": 6.6}, "range_in_decades": 1.0, "H's_rate_over_D's": 1.0}}}]}], "note_on_the_runs": "A run of rough relaxations has up to four, with the time of all and the steps of the longest.", "run_times": ["rough r²SCAN relaxations of a search, in our DFT code, 12 runs (181 atoms): 156 to 619 s each on 8 vCPUs (AMD EPYC, Intel Xeon).", "rough r²SCAN bands, with their saddles and descents, in our DFT code, 33 runs (181 atoms): 223 to 2,398 s each on 8 vCPUs (AMD EPYC, Intel Xeon).", "r²SCAN saddle search and single point, in our DFT code, 6 runs (181 atoms): 351 to 557 s each on 8 vCPUs (AMD EPYC).", "single points in HSE06, DD-PBE0, HISS, with the search for lower states, in our DFT code, 10 runs (181 atoms): 38 to 54 s each on one H200.", "HSE06 saddle search and single point, in our DFT code, 5 runs (181 atoms): 28 to 42 s each on one H200.", "r²SCAN relaxation and single point, in our DFT code, 5 runs (181 atoms): 187 to 310 s each on 8 vCPUs (AMD EPYC).", "HSE06 relaxation and single point, in our DFT code, 5 runs (181 atoms): 22 to 25 s each on one H200.", "the whole cell's rough r²SCAN force constants, by finite differences, in our DFT code, 7 runs (181 atoms): 188 to 278 s each on one H200.", "the whole cell's rough r²SCAN force constants, by finite differences, in our DFT code, 2 runs (181 atoms): 206 to 256 s each on one H100.", "single points in r²SCAN, HSE06, DD-PBE0, HISS, with the search for lower states, in our DFT code, 4 runs (181 atoms): 45 to 71 s each on one H100."]}